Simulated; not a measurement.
{"formula": "Sc3Zn4Ga4", "space_group": "Immm", "property": "optical response and colour of a metal", "method": {"name": "r²SCAN", "program": "dft", "known_error": "In our tests on 21 metals, its reflectance near 633 nm missed the measured one by 4 percentage points in the median, but by 19 to 28 in copper, TiN and AuAl₂, and in an earlier test by 38 in VN."}, "notes": ["The spectrum is that of independent particles, without local fields or spin–orbit coupling. The free electrons' damping isn't calculated, but taken as 0.1 eV. The transitions between bands are smeared by 0.1 eV, and their lifetimes, which would smooth peaks and dips, are left out.", "A reflectance is a flat surface's at normal incidence, and the colour is that of its mirror reflection in daylight. They and ε are means over polarisations. The film is free-standing and has that mean ε, and the sunlight is AM1.5G. The sphere is far smaller than the wavelength, and a value for a range is a mean over photon energy. The dip is the lowest clear local minimum from 390 to 750 nm, and its place is only rough.", "The lowest plasmon is taken as the first energy at which ε₁ rises through zero with an ε₂ under 2, or under 5 if that zero is sharp. The strongest peak of energy loss can lie far higher. Over 8 eV ε₁ often grazes zero, so the plasmon can be many eV wide, and another zero could have counted. Its energy hasn't been tested against measurement."], "values": {"unscreened_plasma_energy_of_free_electrons_eV": 4.61, "least_unscreened_plasma_energy_over_polarisations_eV": 3.92, "polarisation_of_plasmon_and_onset": "along a", "lowest_plasmon_eV": 14.41, "interband_onset_eV": null, "reflectance_percent": {"450 nm": 52, "550 nm": 51, "633 nm": 54, "650 nm": 54}, "permittivity_at_633_nm": {"ε1": 1.2, "ε2": 20}, "dip_in_reflectance": {"wavelength_nm": 490, "reflectance_percent": 51}, "interband_ε2": {"0.5 eV": 55, "0.75 eV": 32, "1 eV": 27, "1.25 eV": 23, "1.5 eV": 21, "2 eV": 20, "3 eV": 19, "5 eV": 9.1}, "colour_CIELAB": {"L*": 77, "a*": 2, "b*": 0, "C*": 2}, "sunlight_absorbed_by_an_opaque_piece_percent": 42, "daylight_through_a_10_nm_film_percent": 23, "width_of_hyperbolic_range_eV": 0.0, "absorption_of_a_small_sphere_in_water_um2_per_um3": {"400 to 700 nm": 13, "700 to 1350 nm": 5.4}, "mean_interband_ε2_from_800_to_2500_nm": 29}, "structure": {"cell": {"a": 3.32, "b": 4.262, "c": 26.304}, "sites": [["Sc", "2a", 0, 0, 0], ["Sc", "4j", 0.5, 0, 0.3589], ["Zn", "4i", 0, 0, 0.2608], ["Zn", "4j", 0.5, 0, 0.0927], ["Ga", "4i", 0, 0, 0.4525], ["Ga", "4j", 0.5, 0, 0.1847]], "relaxed_in": "r²SCAN", "starting_structure": "a calculated one from the Alexandria database"}, "ground_state": {"method": "r²SCAN", "program": "dft", "energy_above_hull_meV_per_atom": 54, "magnetic_order": "none"}, "notes_on_the_results": {"notes": ["The free electrons' plasma energy is 4.61 eV (5.6 along a, 4.2 along b and 3.9 along c). The plasmon is given for light polarised along a, where the crystal conducts best. With the transitions between bands, the lowest plasmon lies at 14.41 eV, where that polarisation's ε₁ rises through zero and ε₂, with the free electrons' part, is 0.33.", "For light polarised along a, the ε₂ of the transitions between bands is already over 1 at 0.3 eV, the lowest energy that is looked at, so no onset is given. A clear window, in which it stays under 1 just above the plasmon, is looked for only where the plasmon lies under 5 eV.", "At 633 nm, by axis, ε is −4.5 + 18i along a, 6.6 + 22i along b and 1.7 + 21i along c. Depending on the polarisation, it reflects 57% along a, 51% along b and 54% along c, a contrast of 6 points.", "The absorption of a small sphere of it in water has no strong, clear peak between 0.5 and 5 eV, but rises to 49 μm² per μm³ by 5 eV. The sphere's plasmon needs ε₁ near −3.5 and a small ε₂.", "From 1.11 eV to 3.37 eV, ε₁ is negative for one polarisation and positive for another. But to count as hyperbolic it has to be larger in size than ε₂ in both, and no such range is 0.05 eV wide. Within that stretch it comes nearest at 1.41 eV, where ε is −14 + 26i along a, 2.2 + 16i along b and 11 + 21i along c."]}, "run_times": {"this_property": ["r²SCAN single point with independent-particle optics (11 atoms, 320 k-points, 160-point k-mesh for the optics, 140 bands, k·p interpolation between the k-points): 1.7 min on 4 vCPUs (AMD EPYC)."]}}